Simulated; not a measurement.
{"formula": "Co2PtSi2", "space_group": "P4/mbm", "property": "Bader charges", "method": {"name": "r²SCAN, with Bader's analysis of the density", "program": "our DFT code", "known_error": "In our tests on over 100 crystals, our DFT code's and VASP's mean charges of an element differed by 0.01 e in the median, and by about 0.3 e at most, in perchlorates, where our DFT code's match a calculation with all the electrons."}, "notes": ["A Bader charge is not an oxidation state: in a salt it's usually smaller, and in an alloy it also counts how the atoms share the space.", "Our own script averages the atoms' charges, and gives any maximum of the density on a bond between two like atoms of a non-metal or metalloid to those atoms.", "Electrons between the atoms, as in an electride, count as an atom's unless the density has a maximum there.", "The values leave out spin–orbit coupling.", "The remaining notes are on the crystal's structure and ground state.", "r²SCAN puts the magnetic metals Cr, Fe and Co too low in energy beside many of their compounds, so one that has been made can seem unstable, most of all where that element is among its competing phases.", "r²SCAN can give a metal moments that are too large, or that the real one lacks, and can choose the wrong order."], "values": {"mean_charges_e": {"Co": -0.28, "Pt": -0.68, "Si": 0.62}, "mean_basin_volumes_Å3": {"Co": 10.7, "Pt": 17.0, "Si": 9.9}}, "structure": {"cell": {"a": 6.594, "c": 2.682}, "sites": [["Co", "4g", 0.1425, 0.6425, 0], ["Pt", "2b", 0, 0, 0.5], ["Si", "4h", 0.3518, 0.8518, 0.5]], "relaxed_in": "r²SCAN", "starting_structure": "a calculated one from the Alexandria database"}, "ground_state": {"method": "r²SCAN", "program": "our DFT code", "energy_above_hull_meV_per_atom": 124, "magnetic_order": "antiferromagnetic"}, "run_times": {"this_property": ["Our DFT code, r²SCAN single point with Bader charges (20 atoms, 396 k-points, spin-polarised): 57 s on 16 vCPUs (Intel Xeon)."]}}